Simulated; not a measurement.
{"formula": "CaY2MoO6", "space_group": "P1", "property": "electronic permittivity and Born charges", "method": {"name": "HSE06 perturbation theory, with the ions held, on the structure from r²SCAN+U (U = 2.7 eV on Mo), in its magnetic order", "program": "dft", "known_error": "In our tests of HSE06 on 15 magnetic insulators, beside four in which it gave no value or didn't finish, the electronic permittivity was typically 6% from the measured one, and no crystal's mean error was much over 10%, except in two compounds of Eu, whose values were 20 and 51% too high, but no tested crystal had a moment on a 4d or 5d metal."}, "notes": ["The indices and the reflectance, at normal incidence, hold well below the gap and above the vibrations, and the polarisability is by Clausius and Mossotti's relation. A single permittivity is a mean over directions, and the single index and the reflectance follow from the mean electronic permittivity. The principal indices are listed lowest first, and the birefringence is their spread.", "Tensors have x along a and y in the plane of a and b, and a Born tensor is that of the atom at its site's listed position, with a row for each direction of the field. An element's sites are numbered in the structure's order.", "The structure's stability wasn't tested in HSE06.", "The remaining notes are on the crystal's structure and ground state.", "The gap in r²SCAN+U may be too narrow, but a U on Mo or W can also open a gap in a crystal that is really a metal.", "r²SCAN+U can choose the wrong magnetic order, or give one to a crystal that really has none."], "structure": {"cell": {"a": 5.63, "b": 5.645, "c": 5.876, "alpha": 117.83, "beta": 90.37, "gamma": 119.49}, "sites": [["Ca", "1a", 0, 0, 0], ["Y", "1a", 0.2138, 0.4358, 0.6507], ["Y", "1a", 0.7241, 0.4449, 0.1681], ["Mo", "1a", 0.5152, 0.0247, 0.5377], ["O", "1a", 0.137, 0.5384, 0.331], ["O", "1a", 0.323, 0.2008, 0.8075], ["O", "1a", 0.4068, 0.1875, 0.3407], ["O", "1a", 0.5988, 0.9314, 0.8152], ["O", "1a", 0.7756, 0.9236, 0.3403], ["O", "1a", 0.8839, 0.4915, 0.8176]], "relaxed_in": "r²SCAN+U (U = 2.7 eV on Mo)", "starting_structure": "a calculated one from the Alexandria database"}, "values": {"electronic_permittivity": 4.0, "refractive_index": 2.0, "principal_refractive_indices": [1.957, 2.006, 2.037], "birefringence": 0.08, "reflectance_below_the_gap": 0.111, "electronic_polarisability_Å3_per_formula_unit": 16.3, "electronic_permittivity_tensor": [[4.13, -0.05, -0.03], [-0.05, 4.01, -0.07], [-0.03, -0.07, 3.87]], "born_charges_e": [{"site": "Ca", "mean": 2.59, "tensor": [[2.65, 0.22, -0.06], [-0.26, 2.58, -0.02], [-0.02, -0.01, 2.55]]}, {"site": "Y1", "mean": 3.75, "tensor": [[4.24, -0.18, 0.02], [0.17, 4.21, -0.04], [-0.02, -0.14, 2.8]]}, {"site": "Y2", "mean": 3.88, "tensor": [[3.75, -0.25, -0.02], [0.14, 3.61, -0.06], [-0.01, -0.01, 4.27]]}, {"site": "Mo", "mean": 4.39, "tensor": [[4.81, -0.25, -0.23], [-0.55, 4.25, -0.47], [-0.28, -0.47, 4.12]]}, {"site": "O1", "mean": -2.4, "tensor": [[-2.39, -0.21, -0.69], [-0.25, -2.66, -0.39], [-0.8, -0.42, -2.16]]}, {"site": "O2", "mean": -2.46, "tensor": [[-3.03, 0.3, 0.37], [0.35, -1.95, 0.38], [0.37, 0.41, -2.4]]}, {"site": "O3", "mean": -2.48, "tensor": [[-2.54, 0.54, -0.13], [0.5, -2.72, 0.86], [-0.16, 1.11, -2.18]]}, {"site": "O4", "mean": -2.44, "tensor": [[-1.95, 0.28, -0.44], [0.36, -2.89, 0.34], [-0.45, 0.2, -2.48]]}, {"site": "O5", "mean": -2.48, "tensor": [[-3.22, 0.11, 1.01], [0.01, -2.05, -0.21], [1.1, -0.29, -2.15]]}, {"site": "O6", "mean": -2.36, "tensor": [[-2.33, -0.55, 0.16], [-0.47, -2.38, -0.37], [0.27, -0.39, -2.36]]}]}, "ground_state": {"method": "r²SCAN+U", "program": "dft", "energy_above_hull_meV_per_atom": 73, "magnetic_order": "antiferromagnetic"}, "run_times": {"this_property": ["HSE06 single point (20 atoms, 18 k-points, spin-polarised): 4.6 min on 16 vCPUs (Intel Xeon).", "HSE06 DFPT permittivity and Born charges with their ground state (20 atoms, 18 k-points, further k-points of its own for the field's response, spin-polarised): 8.2 min on 32 vCPUs (Intel Xeon).", "Together these used 5.6 vCPU-hours."]}}